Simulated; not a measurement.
{"formula": "C18H15Cl2NO3", "space_group": "P-1", "property": "effective masses", "method": {"name": "r²SCAN+rVV10 without spin–orbit coupling or phonons, as the bare bands' conductivity masses, averaged over each edge's carriers at 300 K", "program": "The DFT code and BoltzTraP2 26.3.1"}, "notes": ["A carrier's mass is the harmonic mean over directions.", "The distance to the next band is the least at one k-point, among the states within 0.1 eV of the edge.", "Values are capped at 50 mₑ. A heavier mass is only rough, and the interpolation's noise can make it far too light.", "Coordinates of k are in the reciprocal axes of the conventional cell.", "The remaining notes are on the crystal's structure and ground state.", "In a crystal of molecules, the gap in r²SCAN+rVV10 was typically 35 to 45% narrower than by G₀W₀ in our tests."], "structure": {"cell": {"a": 6.816, "b": 9.621, "c": 13.564, "alpha": 91.12, "beta": 104.22, "gamma": 108.23}, "sites": [["C", "2i", 0.003, 0.1115, 0.1779], ["C", "2i", 0.0075, 0.3302, 0.4053], ["C", "2i", 0.0262, 0.1362, 0.7906], ["C", "2i", 0.0235, 0.9782, 0.1496], ["C", "2i", 0.065, 0.866, 0.7357], ["C", "2i", 0.0925, 0.1189, 0.7037], ["C", "2i", 0.0957, 0.7231, 0.7069], ["C", "2i", 0.1074, 0.9838, 0.6767], ["C", "2i", 0.1226, 0.7095, 0.5241], ["C", "2i", 0.2165, 0.4094, 0.4375], ["C", "2i", 0.3346, 0.7872, 0.553], ["C", "2i", 0.3414, 0.739, 0.7337], ["C", "2i", 0.3595, 0.5935, 0.7184], ["C", "2i", 0.386, 0.6203, 0.0737], ["C", "2i", 0.4387, 0.8024, 0.8463], ["C", "2i", 0.4492, 0.8206, 0.4743], ["C", "2i", 0.4552, 0.837, 0.6625], ["C", "2i", 0.4592, 0.751, 0.017], ["H", "2i", 0.0221, 0.6396, 0.752], ["H", "2i", 0.0453, 0.6723, 0.4436], ["H", "2i", 0.0816, 0.9652, 0.084], ["H", "2i", 0.135, 0.2093, 0.6585], ["H", "2i", 0.1535, 0.9717, 0.607], ["H", "2i", 0.213, 0.5667, 0.0457], ["H", "2i", 0.2929, 0.4418, 0.5182], ["H", "2i", 0.3138, 0.4412, 0.384], ["H", "2i", 0.3494, 0.7791, 0.3949], ["H", "2i", 0.3672, 0.1972, 0.9611], ["H", "2i", 0.3869, 0.8348, 0.0268], ["H", "2i", 0.3814, 0.1656, 0.3253], ["H", "2i", 0.4236, 0.657, 0.1548], ["H", "2i", 0.4663, 0.5402, 0.0668], ["H", "2i", 0.4709, 0.9511, 0.6835], ["O", "2i", 0.36, 0.1113, 0.5083], ["O", "2i", 0.3944, 0.6989, 0.9081], ["O", "2i", 0.469, 0.0682, 0.1275], ["N", "2i", 0.3773, 0.481, 0.7001], ["Cl", "2i", -0.0002, 0.6973, 0.1743], ["Cl", "2i", 0.0768, 0.2534, 0.1024]], "relaxed_in": "r²SCAN+rVV10", "starting_structure": "a measured one from the Crystallography Open Database"}, "values": {"electron_mass_mₑ": 3.1, "electron_masses_by_direction_mₑ": {"at 22° from the normal to the bc plane": 1.3, "at 16° from b": 5.2, "normal to the ab plane": "over 50"}, "electron_density_of_states_mass_mₑ": 4.0, "effective_density_of_conduction_states_at_300_K_per_cm3": 2e+20, "conduction_bottom_at": "zone-boundary point k = (0.5, 0, −0.5)", "distance_to_the_next_conduction_band_eV": 0.23, "hole_mass_mₑ": 3.9, "hole_masses_by_direction_mₑ": {"along [110]": 1.4, "at 20° from [1−10]": 28, "at 3° from the normal to the ab plane": "over 50"}, "hole_density_of_states_mass_mₑ": 5.5, "effective_density_of_valence_states_at_300_K_per_cm3": 3.3e+20, "valence_top_at": "Γ", "distance_to_the_next_valence_band_eV": 0.12}, "ground_state": {"method": "r²SCAN+rVV10", "program": "dft", "energy_above_hull_meV_per_atom": 297, "magnetic_order": "none"}, "notes_on_the_results": {"notes": ["Electrons, whose edge lies at the zone-boundary point k = (0.5, 0, −0.5): 1.29 mₑ at 22° from the normal to the bc plane, 5.22 at 16° from b and over 18000 normal to the ab plane, with a harmonic mean of 3.10. Their density-of-states mass, with all bands and valleys, is 3.97 mₑ. At the edge's own wavevector, the next band lies 0.50 eV higher. Among the states within 0.1 eV of the edge, that vertical distance falls to about 0.23 eV.", "Holes, whose edge lies at Γ: 1.38 mₑ along [110], 28.2 at 20° from [1−10] and 280 at 3° from the normal to the ab plane, with a harmonic mean of 3.93. Their density-of-states mass, with all bands and valleys, is 5.53 mₑ. At the edge's own wavevector, the next band lies 0.27 eV lower. Among the states within 0.1 eV of the edge, that vertical distance falls to about 0.12 eV."], "on_the_method": {"known_error": "We have no test on crystals of molecules or on bands as narrow as its electrons' and holes', whose masses depend strongly on the functional, and whose real carriers often hop as small polarons."}}, "run_times": {"this_property": ["r²SCAN+rVV10 single point with band energies, 6 runs (78 atoms, 16 k-points): from 9 s (bands at 1 k-point) to 56 s (bands at 288 k-points) on 16 vCPUs (AMD EPYC), summing to 4.0 min.", "BoltzTraP2, band interpolation and Boltzmann transport (78 atoms, 7 bands, 552 irreducible k-points): 4 s on 4 vCPUs (AMD EPYC).", "Together these used 64 vCPU-minutes."]}}